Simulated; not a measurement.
{"formula": "ScFeZn11", "space_group": "C2/m", "property": "magnetic ground state among collinear orders", "method": {"name": "r²SCAN", "program": "dft", "known_error": "On metals of V to Ni other than oxides and halides in our tests, it told rightly whether a magnet has a net moment or is an antiferromagnet in 82 of 96, made strong magnets' net moments 14% too large on average, and gave moments to 13 of 22 that have no magnetic order. Its competing phases and elements may have used any of our builds. Put on one zero, their energies agreed within 0.13 meV per atom in nine of ten, but about one magnetic run in fifty ended in another state."}, "notes": ["The moments are spins alone, and a site's is that within a sphere whose radius is about 0.4 of its atom's shortest bond.", "r²SCAN puts the magnetic metals Cr, Fe and Co too low in energy beside many of their compounds, so one that has been made can seem unstable, most of all where that element is among its competing phases.", "Plain r²SCAN's moments in the antiferromagnetic metals that we tested were about right where the measured ones are large, but 1 to 2 μB too high where those are about 2 μB or less. Plain r²SCAN also gives moments, small or large, to many metals that have no magnetic order."], "caution": "Some of these results are doubtful; see the notes after them.", "values": {"magnetic_order": "antiferromagnetic", "kind_of_order_is_decided_in_this_method": true, "net_moment_μB_per_formula_unit": 0.0, "site_moments_μB": {"Sc": [0.04, -0.04], "Fe": [2.63, -2.63]}, "list_of_orders": [{"order": "the ground state's order (spins opposed in none of the Fe–Fe pairs at 5.01 Å, none at 6.63 Å and all at 6.65 Å)", "energy_meV_per_magnetic_atom": -37}, {"order": "spins opposed in none of the Fe–Fe pairs at 5.01 Å, all at 6.63 Å and all at 6.65 Å", "energy_meV_per_magnetic_atom": -17.8}, {"order": "parallel spins", "energy_meV_per_magnetic_atom": 0}, {"order": "spins opposed in all of the Fe–Fe pairs at 5.01 Å, half at 6.63 Å and half at 6.65 Å", "energy_meV_per_magnetic_atom": 3.1}]}, "structure": {"cell": {"a": 5.033, "b": 12.287, "c": 6.618, "beta": 112.31}, "sites": [["Sc", "2a", 0, 0, 0], ["Fe", "2c", 0, 0, 0.5], ["Zn", "2d", 0, 0.5, 0.5], ["Zn", "4e", 0.25, 0.25, 0], ["Zn", "8j", 0.1143, 0.3933, 0.2159], ["Zn", "8j", 0.1651, 0.1727, 0.3522]], "relaxed_in": "r²SCAN", "starting_structure": "a calculated one from the Alexandria database"}, "ground_state": {"method": "r²SCAN", "program": "dft", "energy_above_hull_meV_per_atom": 33}, "notes_on_the_results": {"notes": ["By their coarse meshes of k-points, the list's energies can be several meV off.", "Spins are parallel out to 6.62 Å, and opposed in all of the Fe–Fe pairs at 6.64 Å and in all at 8.67 Å. The spins form alternating (010) layers, 6.1 Å apart.", "This is the lowest state found from seven collinear starts. The list's distances and energies, per Fe, are from rougher runs with fewer k-points, on the structure relaxed from parallel spins. With the two compared states relaxed and with the full k-points, this state lies 33 meV per Fe below parallel spins. The list leaves out further states, from +9.7 up."]}}